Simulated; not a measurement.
{"formula": "CsCdPuCl6", "space_group": "Imma", "property": "electric field gradients and quadrupole couplings", "method": {"name": "r²SCAN+U (U = 1 eV on Pu)", "program": "dft", "known_error": "In our tests on 74 crystals, none a known magnet or with a U, 83 quadrupole couplings lay typically 10% from the measured ones, but small ones can be far off, and in four salts with nearly degenerate d orbitals Fe's Mössbauer splittings were mostly 1.6 to 3 times too large."}, "notes": ["The gradients are for atoms at rest. Vzz is the tensor's principal value of largest size. A coupling is the size of eQVzz/h, for the isotope's tabulated quadrupole moment Q (Stone, IAEA, INDC(NDS)-0833, 2021). A site's number counts its element's sites in the structure's order.", "Spin–orbit coupling is left out, which can move the gradients at and beside Pu. In our tests it moved some heavy elements' by next to nothing, and Bi's in Bi₂Se₃ by over half.", "The gradients are those of the magnetic state, whose order, uneven filling of the orbitals or slight distortion can give a site a gradient or an asymmetry that the structure's symmetry forbids. Where it makes a site's atoms differ, the largest is given. An NQR line leaves out the hyperfine field of that order, which would split it.", "The remaining notes are on the crystal's structure and ground state.", "With spin–orbit coupling a gap in r²SCAN+U is usually too narrow, so it needn't be nearer the real one than the gap without.", "r²SCAN+U can choose the wrong magnetic order, or give one to a crystal that really has none."], "caution": "The crystal's structure or ground state is in some doubt; see the notes after the results.", "values": {"sites": {"Cs": {"Vzz_1e21_V_per_m2": -3.69, "asymmetry": 0.69, "isotope": "133Cs", "quadrupole_coupling_size_MHz": 0.306, "highest_NQR_line_MHz": 0.062}, "Cd": {"Vzz_1e21_V_per_m2": -7.27, "asymmetry": 0.06}, "Pu": {"Vzz_1e21_V_per_m2": null}, "Cl1": {"Vzz_1e21_V_per_m2": 12.2, "asymmetry": 0.52, "Vzz_axis": "along a", "isotope": "35Cl", "quadrupole_coupling_size_MHz": 24.1, "highest_NQR_line_MHz": 12.6}, "Cl2": {"Vzz_1e21_V_per_m2": 3.79, "asymmetry": 0.43, "Vzz_axis": "along b", "isotope": "35Cl", "quadrupole_coupling_size_MHz": 7.48, "highest_NQR_line_MHz": 3.86}, "Cl3": {"Vzz_1e21_V_per_m2": 6.34, "asymmetry": 0.55, "Vzz_axis": "at 15° to its shortest bond (to Cd)", "isotope": "35Cl", "quadrupole_coupling_size_MHz": 12.5, "highest_NQR_line_MHz": 6.57}}}, "structure": {"cell": {"a": 9.539, "b": 10.051, "c": 14.063}, "sites": [["Cs", "4e", 0, 0.25, 0.549], ["Cd", "4c", 0.25, 0.25, 0.25], ["Pu", "4a", 0, 0, 0], ["Cl", "4e", 0, 0.25, 0.3066], ["Cl", "4e", 0, 0.25, 0.9174], ["Cl", "16j", 0.2172, 0.0603, 0.1176]], "relaxed_in": "r²SCAN+U (U = 1 eV on Pu)", "starting_structure": "a calculated one from the Alexandria database"}, "ground_state": {"method": "r²SCAN+U", "program": "dft", "energy_above_hull_meV_per_atom": 73, "magnetic_order": "ferromagnetic", "kind_of_order_is_decided_in_this_method": false}, "notes_on_the_results": {"notes": ["In 10²¹ V/m², Vzz comes out as +12.3 (asymmetry 0.23) at Pu. That isn't given as a value, since the f shell may be partly filled, and this calculation can't be relied on for which of its orbitals are filled.", "By Löwdin's projections, Cl1's p orbital along the axis of Vzz holds 1.79 electrons, and the two across it 1.93 each on average; Cl2's p orbital along the axis of Vzz holds 1.76 electrons, and the two across it 1.84 each on average; Cl3's p orbital along the axis of Vzz holds 1.79 electrons, and the two across it 1.87 each on average. These counts move charge from anions to cations, so they compare only between sites with like neighbours, and to about 0.03 electron. In our tests an imbalance of under 0.2 electron followed the gradient poorly.", "The remaining notes are on the crystal's structure and ground state.", "The ground state's moments on plutonium are the spins alone, without the orbital moments that spin–orbit coupling brings. The real moments on plutonium, and their order, may be quite different, or they may vanish.", "The magnetic order is undecided, since the lowest states are too close to rank with confidence.", "The electrons with a U may settle in several states, and this is the lowest that a search found in this cell."]}, "run_times": {"this_property": ["r²SCAN+U single point with electric field gradients (18 atoms, 4×4×4 k-mesh, spin-polarised): 82 s on 16 vCPUs (Intel Xeon).", "r²SCAN+U single point (18 atoms, 4×4×4 k-mesh, spin-polarised): 67 s on 16 vCPUs (Intel Xeon).", "Together these used 40 vCPU-minutes."]}}